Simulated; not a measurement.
{"formula": "Ce3MnGaS7", "space_group": "P6_3", "property": "effective masses", "method": {"name": "r²SCAN without spin–orbit coupling or phonons, as the bare bands' conductivity masses, averaged over each edge's carriers at 300 K", "program": "The DFT code and BoltzTraP2 26.3.1"}, "notes": ["A carrier's mass is the harmonic mean over directions.", "The distance to the next band is the least at one k-point, among the states within 0.1 eV of the edge.", "Spin–orbit coupling splits a degenerate valence top, and can make the holes' density-of-states mass lighter.", "The moments are held in their order, which a real crystal may have lost at 300 K. Another order, even of nearly the same energy, can halve or double a heavy mass.", "Values are capped at 50 mₑ. A heavier mass is only rough, and the interpolation's noise can make it far too light.", "The remaining notes are on the crystal's structure and ground state.", "r²SCAN leaves the 4f electron of trivalent Ce at the Fermi level, which can make an insulator a metal. A partly filled 4f shell has several states in r²SCAN, and a calculation can end in one that is up to 0.1 eV per atom above the lowest.", "r²SCAN can choose the wrong magnetic order, or give one to a crystal that really has none."], "caution": "Some of these results are doubtful; see the notes after them.", "values": {"electron_mass_mₑ": "over 50", "electron_masses_by_direction_mₑ": {"in the ab plane": "over 50", "along c": "over 50"}, "electron_density_of_states_mass_mₑ": 37, "effective_density_of_conduction_states_at_300_K_per_cm3": 5.6e+21, "conduction_bottom_at": "A", "distance_to_the_next_conduction_band_of_its_spin_eV": 0.0, "hole_mass_mₑ": "over 50", "hole_masses_by_direction_mₑ": {"in the ab plane": "over 50", "along c": "over 50"}, "hole_density_of_states_mass_mₑ": 32, "effective_density_of_valence_states_at_300_K_per_cm3": 4.6e+21, "valence_top_at": "A", "distance_to_the_next_valence_band_of_its_spin_eV": 0.0}, "structure": {"cell": {"a": 10.128, "c": 6.079}, "sites": [["Ce", "6c", 0.1438, 0.3755, 0], ["Mn", "2a", 0, 0, 0.2903], ["Ga", "2b", "1/3", "2/3", 0.4186], ["S", "2b", "1/3", "2/3", 0.7872], ["S", "6c", 0.0923, 0.2356, 0.5495], ["S", "6c", 0.0974, 0.5788, 0.2696]], "relaxed_in": "r²SCAN", "starting_structure": "a calculated one from the Open Quantum Materials Database"}, "ground_state": {"method": "r²SCAN", "program": "dft", "energy_above_hull_meV_per_atom": 0, "magnetic_order": "antiferromagnetic", "kind_of_order_is_decided_in_this_method": false}, "notes_on_the_results": {"notes": ["Electrons, whose edge lies at A: 100 mₑ in the ab plane and 120 along c, with a harmonic mean of 110. Their density-of-states mass, with all bands and valleys, is 36.6 mₑ. At the edge's own wavevector, the next band of its spin lies 0.01 eV higher. Among the states within 0.1 eV of the edge, that vertical distance falls to zero.", "Holes, whose edge lies at A: 260 mₑ in the ab plane and 140 along c, with a harmonic mean of 200. Their density-of-states mass, with all bands and valleys, is 32.2 mₑ. Two bands of one spin meet at the edge.", "HSE06 puts the conduction bottom at L, so the electrons' masses may differ from these.", "The gap of these bands, 0.94 eV, is well under HSE06's, 2.98, but HSE06 can overstate the gaps of such compounds, so either may be the nearer.", "The conduction band may be cerium's 4f, which r²SCAN misplaces.", "The interpolation failed our checks on a uniform k-mesh of 112 points, so these masses are from one of 360, with any finer points near the band edges.", "The remaining notes are on the crystal's structure and ground state.", "The magnetic order is undecided, since the lowest states are too close to rank with confidence.", "Beside the open 4f shell of trivalent Ce, the gap in r²SCAN usually opens at the 4f levels, and one of this size was typically a third of HSE06's in our tests."], "on_the_method": {"known_error": "We have no test on magnets or on bands as narrow as its electrons' and holes', whose masses depend strongly on the functional, and whose real carriers often hop as small polarons."}}, "run_times": {"this_property": ["r²SCAN single point with band energies, 9 runs (24 atoms, 96 k-points, spin-polarised): from 8.3 min (bands at 1 k-point) to 21 min (bands at 320 k-points) on 16 vCPUs (AMD EPYC), summing to 2.1 h.", "BoltzTraP2, band interpolation and Boltzmann transport, 2 runs (24 atoms, 28 bands): 7 s (22 irreducible k-points) and 8 s (116 irreducible k-points) on 4 vCPUs.", "Together these used 34 vCPU-hours."]}}